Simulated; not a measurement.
{"formula": "Ba3Ga2Ge4", "space_group": "C2/m", "property": "electric field gradients and quadrupole couplings", "method": {"name": "r²SCAN", "program": "dft", "known_error": "In our tests on 74 crystals, 83 quadrupole couplings of various elements lay typically 10% from the measured ones, and within 25% four times in five, though small ones can be far off."}, "notes": ["The gradients are for atoms at rest. Vzz is the tensor's principal value of largest size. A coupling is the size of eQVzz/h, for the isotope's tabulated quadrupole moment Q (Stone, IAEA, INDC(NDS)-0833, 2021). A site's number counts its element's sites in the structure's order."], "caution": "Some of these results are doubtful; see the notes after them.", "values": {"sites": {"Ba1": {"Vzz_1e21_V_per_m2": -0.54, "asymmetry": 0.68, "isotope": "137Ba", "quadrupole_coupling_size_MHz": 3.07, "highest_NQR_line_MHz": 1.65}, "Ba2": {"Vzz_1e21_V_per_m2": -0.19, "asymmetry": 0.7, "isotope": "137Ba", "quadrupole_coupling_size_MHz": 1.07, "highest_NQR_line_MHz": 0.577}, "Ga": {"Vzz_1e21_V_per_m2": 0.72, "asymmetry": 0.55, "Vzz_axis": "at 89° to its shortest bond (to Ge)", "isotope": "69Ga", "quadrupole_coupling_size_MHz": 2.96, "highest_NQR_line_MHz": 1.55}, "Ge1": {"Vzz_1e21_V_per_m2": 5.25, "asymmetry": 0.6, "isotope": "73Ge", "quadrupole_coupling_size_MHz": 24.9, "highest_NQR_line_MHz": 4.02}, "Ge2": {"Vzz_1e21_V_per_m2": -7.04, "asymmetry": 0.84, "isotope": "73Ge", "quadrupole_coupling_size_MHz": 33.4, "highest_NQR_line_MHz": 5.23}}}, "structure": {"cell": {"a": 12.864, "b": 4.294, "c": 9.079, "beta": 90.05}, "sites": [["Ba", "2a", 0, 0, 0], ["Ba", "4i", 0.3345, 0, 0.333], ["Ga", "4i", 0.4103, 0, 0.7417], ["Ge", "4i", 0.074, 0, 0.4058], ["Ge", "4i", 0.2567, 0, 0.9207]], "relaxed_in": "r²SCAN", "starting_structure": "a calculated one from the Alexandria database"}, "ground_state": {"method": "r²SCAN", "program": "dft", "energy_above_hull_meV_per_atom": 23, "magnetic_order": "none"}, "notes_on_the_results": {"notes": ["By Löwdin's projections, Ga's p orbital along the axis of Vzz holds 0.76 electrons, and the two across it 0.70 each on average. These counts move charge from anions to cations, so they compare only between sites with like neighbours, and to about 0.03 electron. In our tests an imbalance of under 0.2 electron followed the gradient poorly.", "At Ba1, Ba2, Ge1 and Ge2, a coarser mesh of k-points may change the gradient by up to a quarter, or by 0.04 × 10²¹ V/m² where it is small.", "Where the asymmetry is near 1, Vzz's sign and axis say little.", "The remaining notes are on the crystal's structure and ground state.", "The crystal's relaxation moved far from the starting structure."]}, "run_times": {"this_property": ["r²SCAN single point with electric field gradients, 2 runs (9 atoms): 20 s (750 k-points) and 35 s (1,600 k-points) on 16 vCPUs (AMD EPYC).", "r²SCAN single point (9 atoms, 384 k-points): 17 s on 16 vCPUs (AMD EPYC).", "Together these used 19 vCPU-minutes."]}}